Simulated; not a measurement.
{"formula": "Ba2HfSe2S2", "space_group": "I4/mmm", "property": "relaxed structure and formation energy", "method": {"name": "r²SCAN+rVV10", "program": "dft", "known_error": "On compounds with a large volume per atom in our tests, it missed measured formation enthalpies by 0.06 eV per atom and volumes by 1.7% on average. Its competing phases and elements may have used any of our builds. Put on one zero, their energies agreed within 0.13 meV per atom in nine of ten, but about one magnetic run in fifty ended in another state."}, "notes": ["A learned potential took the relaxation's first steps, and DFT finished it. No distortion of lower symmetry was looked for, except any that an order of spins or orbitals brings, so the crystal may be unstable against one.", "The values with spin–orbit coupling rest on a further run, with no atom moved. All the others leave it out.", "The hull is built from a list of measured and predicted phases of these elements, in the same method. Most of those were relaxed by a learned potential and then loosely by DFT, which in a few left the potential's cell as it was.", "In our tests the cohesive energies of 22 transition metals missed by 0.4 eV per atom on average, and a compound carries its elements' errors in proportion.", "The formation energy is relative to bcc Ba, hcp Hf, trigonal Se and orthorhombic S₈.", "Our list of phases has no other structure of this formula, so none was compared.", "With spin–orbit coupling a gap in r²SCAN+rVV10 is usually too narrow, so it needn't be nearer the real one than the gap without."], "caution": "Some of these results are doubtful; see the notes after them.", "structure": {"cell": {"a": 4.939, "c": 16.352}, "sites": [["Ba", "4e", 0, 0, 0.3611], ["Hf", "2a", 0, 0, 0], ["Se", "4e", 0, 0, 0.1644], ["S", "4c", 0, 0.5, 0]], "relaxed_in": "r²SCAN+rVV10", "before_relaxation": {"source": "a calculated one from the Alexandria database", "space_group": "I4/mmm", "cell": {"a": 4.981, "c": 16.537}, "sites": [["Ba", "4e", 0, 0, 0.361], ["Hf", "2a", 0, 0, 0], ["Se", "4e", 0, 0, 0.1637], ["S", "4c", 0, 0.5, 0]]}}, "values": {"formation_energy_eV_per_atom": -2.219, "energy_above_hull_meV_per_atom": 0, "cohesive_energy_eV_per_atom": 5.46, "band_gap_eV": 0.96, "gap_is_direct": true, "least_direct_gap_eV": 0.96, "density_g_per_cm3": 5.62, "volume_Å3_per_atom": 28.49, "magnetic_order": "none", "formation_energy_with_spin_orbit_eV_per_atom": -2.218, "band_gap_with_spin_orbit_eV": 0.85, "least_direct_gap_with_spin_orbit_eV": 0.85, "dimensions_of_bonding": 3, "is_polar": false, "nearest_neighbours_Å": {"Hf–S": 2.47, "Hf–Se": 2.69, "Ba–Se": 3.22}, "neighbours": {"Ba": "5 Se (1 at 3.22 and 4 at 3.52 Å) and 4 S at 3.36 Å", "Hf": "4 S at 2.47 Å and 2 Se at 2.69 Å [HfS₄Se₂ octahedron]", "Se": "1 Hf at 2.69 Å and 5 Ba (1 at 3.22 and 4 at 3.52 Å)", "S": "2 Hf at 2.47 Å (180° apart) and 4 Ba at 3.36 Å"}, "lowest_mixture_of_other_formulas": [{"formula": "Ba4HfSe6", "space_group": "R-3c", "share_of_atoms": 0.524, "formation_energy_eV_per_atom": -2.208, "structure_is_from": "our own calculations"}, {"formula": "BaHfS3", "space_group": "Pnma", "share_of_atoms": 0.476, "formation_energy_eV_per_atom": -2.164, "structure_is_from": "the Materials Project"}], "energy_above_that_mixture_meV_per_atom": -32}, "notes_on_the_results": {"notes": ["Through its 5 Se and 4 S, Ba shares faces with 5 Ba and 4 Hf, edges with 4 Ba, and corners with 8 Ba and 1 Hf. Through its 2 Se and 4 S, Hf shares faces with 8 Ba, and corners with 2 Ba and 4 Hf (Hf–S–Hf 180°).", "The relaxed crystal is itself among the listed phases, one from Alexandria.", "No moments survive from a start with parallel spins.", "The band gap is direct, at Γ.", "At its size, the gap in r²SCAN+rVV10 is typically 20 to 40% too narrow, by our tests, and can be under half the real one."]}, "run_times": {"relaxation_and_ground_state": ["The learned potential PET-MAD, first guess at the structure, which DFT may not use (7 atoms): 15 s on 4 vCPUs (Intel Xeon).", "r²SCAN+rVV10 single point, 4 runs (7 atoms): from 7 s (75 k-points) to 14 s (243 k-points) on 4 vCPUs (AMD EPYC), summing to 46 s.", "r²SCAN+rVV10 relaxation (7 atoms, 100 k-points, 6 steps): 14 s on 4 vCPUs (AMD EPYC).", "r²SCAN+rVV10 single point with band energies, 2 runs (7 atoms, 147 k-points): 8 s (bands at 7 k-points) and 14 s (bands at 65 k-points) on 4 vCPUs (AMD EPYC).", "r²SCAN+rVV10+SOC single point with band energies, 2 runs (7 atoms, 75 k-points): 11 s (bands at 8 k-points) and 11 s (with a search for the band edges over many further k-points) on 16 vCPUs (AMD EPYC).", "Together these used 12 vCPU-minutes."]}}